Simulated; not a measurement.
{"material": "amorphous SiO₂/largely crystalline HfO₂ with an oxide layer of 75% B and 25% Ga", "family": "dipole layers between amorphous silica and largely crystalline hafnia", "design": {"dopant": "B", "codopant": "Ga", "share": 25}, "added_cations_1e14_per_cm2": {"B": 5.44, "Ga": 1.81}, "method": "Learned potentials made this structure. NEP89 quenched the two films, and PET-MAD relaxed them, and then, with every mass set to 25 u, melted the middle of the stack at 5000 K, held it at 3200 K for 4.5 ps, cooled it to 1400 K in 9 ps and then to 100 K, and relaxed it. r²SCAN at 500 eV (PAW, Γ point, dipole correction) then relaxed it for up to 12 steps, towards 0.12 eV/Å. Atoms tagged 0 stayed where the potentials put them, and those tagged 2 moved as one body. The undoped stacks' and crystalline oxides' values were calculated beforehand in the DFT code, with the same PAW files. A threshold shift is the vacuum step of a blank, which is the same stack with a layer of HfO₂, less this stack's.", "check_against_measurements": "This method missed its check: for six elements, differences between mean shifts were 0.32 V off, where 0.25 was allowed and predicting no change gives 0.44. That supports a large change's direction, and not its size. The other quantities are unchecked. No measured shift was compared for B. No measured shift was compared for Ga.", "limits": "There is no silicon channel, gate metal or fixed charge, and the layer was put at the interface by hand. The potentials have no explicit long-range electrostatics. PET-MAD's energies favour large dipoles more than r²SCAN's do, so it probably exaggerates differences between layers. The slab's free faces can set its gap. The melt's height is fixed by an assumed volume for each oxide, which the added thickness mostly repeats.", "note": "This is one small glass. Its step scatters from glass to glass by 0.6 to 1.2 V, depending on the layer, so only the mean of many is a prediction. A state's shares are as the DFT code divides it among the atoms, and another division would give other shares.", "zero_of_the_shifts": "The blank only adds HfO₂ to HfO₂, which should shift nothing, yet its vacuum step lies 0.26 ± 0.05 V from that of the stack with no layer, for an unknown cause. So the zero of these shifts is unsure by about that much, and those from the blank were mostly more negative than the measured ones.", "threshold_shift_of_all_cells_V": {"mean": 0.026, "standard_error": 0.08, "cells": 128, "mean_from_the_stack_with_no_layer": 0.29}, "r2SCAN": {"vacuum_step_hafnia_less_silica_eV": -3.906, "slab_gap_eV": 1.325, "highest_filled_state_shares": {"O": 0.95, "Si": 0.04, "Hf": 0.0, "B": 0.0, "Ga": 0.0}, "lowest_empty_state_shares": {"O": 0.44, "Si": 0.0, "Hf": 0.55, "B": 0.0, "Ga": 0.0}, "threshold_shift_V": 2.28, "largest_force_left_eV_per_angstrom": 0.07, "dopants": {"B": {"effective_coordination_number": 2.96, "oxygen_bond_angstrom": 1.373, "share_of_its_oxygens_on_Si": 0.31, "share_of_its_oxygens_on_Hf": 0.56}, "Ga": {"effective_coordination_number": 4.1, "oxygen_bond_angstrom": 1.888, "share_of_its_oxygens_on_Si": 0.33, "share_of_its_oxygens_on_Hf": 0.89}}, "Si_O_Si_bridges": 42, "oxygens_on_one_Si": 13, "O_O_bonds": 0}, "structure_from_the_learned_potentials": {"cell_angstrom": [10.5, 10.5, 29.0], "elements": "O O O Si O Si Si Si O O O O O O Si O Si Si O O O O O O Si O Si O O Si Si Si O Si O O O Si Si O O O O O O O O Si O O O Si O Si O O O O O O Si O Si O Si O Si O Si O Si O O O O O O O Hf O O O O O O Hf Hf Hf O Hf O Hf O O Hf O O O O O O O O O O Hf O O Hf O O O O Hf O Hf Hf O O O O Hf O Hf O O Hf O O O Hf Hf O O Hf Hf Hf Hf O Hf Hf O O Hf B O B Ga O B B O Ga O O O O O B O O O B O", "tags": "10100011111111100111100011000101010111110011101110101110000000100111000011211211212212221111122212121121122211221111222221211221111121222221222111111111111111111111", "positions_angstrom": [[5.63, 6.266, 11.379], [4.009, 0.845, 5.93], [2.027, 0.862, 11.103], [4.506, 9.771, 6.045], [3.148, 3.468, 6.397], [2.521, 4.906, 6.994], [2.198, 7.422, 11.054], [9.223, 2.945, 9.397], [4.226, 3.208, 11.03], [7.134, 4.245, 12.494], [8.774, 2.395, 12.867], [9.423, 8.888, 12.865], [1.65, 6.39, 12.192], [8.002, 6.843, 12.09], [7.546, 2.769, 11.856], [4.399, 2.02, 8.29], [7.486, 9.611, 6.236], [3.985, 3.573, 9.3], [2.616, 0.021, 13.678], [4.496, 0.107, 11.891], [4.961, 3.861, 15.7], [7.993, 0.663, 6.095], [10.472, 0.589, 6.48], [8.596, 8.468, 5.822], [6.013, 10.498, 11.361], [2.758, 2.314, 15.787], [9.773, 7.464, 6.378], [3.448, 8.718, 5.334], [9.188, 4.302, 8.507], [2.916, 10.362, 12.032], [3.411, 1.947, 6.992], [4.081, 2.683, 14.925], [0.634, 7.739, 5.488], [1.594, 2.413, 10.663], [2.069, 1.305, 7.651], [7.008, 9.354, 12.0], [2.192, 5.594, 14.673], [8.327, 8.415, 11.768], [1.038, 6.185, 13.665], [7.984, 3.118, 10.374], [2.666, 6.396, 6.286], [0.243, 10.16, 8.875], [9.012, 8.627, 10.297], [2.365, 3.115, 9.445], [10.254, 5.189, 13.683], [9.349, 5.873, 6.305], [5.898, 10.037, 9.828], [9.854, 8.573, 14.382], [0.988, 7.783, 10.06], [8.902, 1.745, 8.373], [5.287, 4.685, 9.452], [9.834, 4.478, 7.019], [3.447, 6.776, 10.299], [6.737, 5.854, 12.434], [0.023, 2.572, 10.306], [1.863, 9.152, 7.174], [10.144, 7.732, 7.955], [6.03, 9.548, 5.463], [9.42, 3.087, 6.214], [0.948, 4.583, 7.168], [9.185, 1.55, 6.773], [3.348, 5.159, 8.351], [4.943, 6.234, 9.895], [7.209, 9.273, 7.799], [2.166, 7.961, 6.06], [6.214, 6.096, 13.949], [10.327, 8.61, 9.311], [3.947, 3.117, 13.396], [1.078, 0.036, 7.535], [4.611, 9.432, 7.643], [5.838, 8.989, 8.597], [5.655, 7.423, 8.986], [0.052, 3.786, 19.94], [0.034, 4.352, 16.38], [1.726, 4.286, 23.614], [9.765, 6.357, 17.332], [8.705, 9.512, 17.873], [4.164, 0.777, 23.664], [8.895, 9.138, 19.91], [8.012, 4.36, 19.535], [1.761, 2.54, 21.657], [0.526, 0.806, 20.05], [1.724, 0.786, 23.61], [6.977, 7.781, 23.615], [2.98, 1.095, 18.763], [5.602, 4.281, 22.141], [0.354, 4.283, 22.138], [8.27, 6.03, 23.238], [0.268, 8.401, 19.863], [8.822, 2.688, 19.842], [8.757, 7.77, 15.245], [6.77, 5.866, 19.497], [10.201, 2.236, 15.524], [4.167, 4.279, 23.665], [5.602, 0.779, 22.142], [9.415, 0.782, 23.666], [3.496, 8.794, 19.137], [1.763, 9.531, 21.656], [0.693, 7.651, 14.314], [9.418, 4.281, 23.664], [3.404, 10.055, 15.98], [8.067, 7.469, 19.298], [9.733, 2.534, 21.848], [6.602, 1.466, 11.756], [8.649, 1.862, 17.983], [8.268, 9.529, 23.24], [9.738, 9.534, 21.851], [4.485, 2.529, 21.851], [6.913, 0.589, 18.462], [3.806, 6.388, 16.211], [7.012, 6.032, 21.655], [9.736, 6.032, 21.845], [6.312, 7.913, 16.115], [9.822, 0.499, 16.813], [5.579, 9.476, 18.147], [9.222, 3.619, 14.289], [8.267, 2.531, 23.241], [4.487, 9.528, 21.848], [7.013, 9.526, 21.657], [6.977, 4.283, 23.611], [1.726, 7.78, 23.608], [4.677, 2.662, 19.352], [1.763, 6.028, 21.652], [8.163, 7.499, 17.081], [7.661, 3.65, 15.458], [4.487, 6.029, 21.848], [0.351, 0.785, 22.141], [5.576, 0.963, 20.017], [5.496, 7.698, 19.848], [5.488, 4.343, 20.037], [1.785, 9.696, 19.433], [1.559, 2.602, 19.467], [9.418, 7.78, 23.661], [8.236, 0.565, 20.02], [0.354, 7.78, 22.136], [5.605, 7.779, 22.141], [3.018, 6.028, 23.237], [3.017, 2.531, 23.24], [4.167, 7.778, 23.665], [5.615, 5.812, 15.752], [3.018, 9.528, 23.239], [7.01, 2.53, 21.658], [6.974, 0.78, 23.611], [5.526, 9.685, 15.913], [0.268, 3.033, 16.505], [5.912, 2.298, 17.83], [0.302, 5.638, 16.924], [2.504, 0.902, 16.915], [3.049, 3.729, 19.107], [3.421, 3.21, 12.119], [2.533, 6.016, 15.935], [4.582, 9.208, 14.234], [6.499, 2.394, 16.011], [0.774, 2.316, 17.55], [7.122, 0.467, 16.344], [2.594, 8.828, 11.734], [5.17, 1.438, 15.096], [1.591, 6.077, 16.945], [3.46, 9.907, 14.541], [1.066, 10.234, 17.542], [2.033, 3.224, 12.028], [6.807, 5.891, 17.462], [4.846, 8.636, 19.072], [10.037, 9.972, 15.194]]}, "structure_after_r2SCAN": {"cell_angstrom": [10.5, 10.5, 29.0], "elements": "O O O Si O Si Si Si O O O O O O Si O Si Si O O O O O O Si O Si O O Si Si Si O Si O O O Si Si O O O O O O O O Si O O O Si O Si O O O O O O Si O Si O Si O Si O Si O Si O O O O O O O Hf O O O O O O Hf Hf Hf O Hf O Hf O O Hf O O O O O O O O O O Hf O O Hf O O O O Hf O Hf Hf O O O O Hf O Hf O O Hf O O O Hf Hf O O Hf Hf Hf Hf O Hf Hf O O Hf B O B Ga O B B O Ga O O O O O B O O O B O", "tags": "10100011111111100111100011000101010111110011101110101110000000100111000011211211212212221111122212121121122211221111222221211221111121222221222111111111111111111111", "positions_angstrom": [[5.739, 6.17, 11.304], [4.009, 0.845, 5.93], [2.014, 0.891, 11.078], [4.506, 9.771, 6.045], [3.148, 3.468, 6.397], [2.521, 4.906, 6.994], [2.283, 7.473, 10.995], [9.247, 2.948, 9.382], [4.276, 3.285, 10.974], [7.406, 4.36, 12.581], [8.819, 2.413, 12.944], [9.481, 9.088, 12.784], [1.73, 6.504, 12.18], [8.077, 6.971, 12.104], [7.644, 2.79, 11.878], [4.399, 2.02, 8.29], [7.486, 9.611, 6.236], [4.011, 3.586, 9.231], [2.654, 0.073, 13.617], [4.523, 0.268, 11.853], [5.011, 4.136, 15.669], [7.993, 0.663, 6.095], [10.472, 0.589, 6.48], [8.596, 8.468, 5.822], [6.035, 10.574, 11.331], [2.838, 2.55, 15.674], [9.773, 7.464, 6.378], [3.448, 8.718, 5.334], [9.188, 4.302, 8.507], [2.958, 10.425, 11.961], [3.411, 1.947, 6.992], [4.166, 2.968, 14.842], [0.634, 7.739, 5.488], [1.62, 2.446, 10.639], [2.069, 1.305, 7.651], [7.035, 9.445, 11.995], [2.29, 5.86, 14.682], [8.371, 8.539, 11.73], [1.133, 6.398, 13.651], [8.042, 3.17, 10.407], [2.666, 6.396, 6.286], [0.243, 10.16, 8.875], [9.028, 8.663, 10.259], [2.39, 3.134, 9.429], [10.343, 5.412, 13.698], [9.349, 5.873, 6.305], [5.897, 10.046, 9.828], [9.975, 8.83, 14.283], [1.04, 7.833, 10.047], [8.902, 1.745, 8.373], [5.346, 4.664, 9.341], [9.834, 4.478, 7.019], [3.519, 6.74, 10.314], [6.84, 5.955, 12.393], [0.042, 2.596, 10.305], [1.863, 9.152, 7.174], [10.144, 7.732, 7.955], [6.03, 9.548, 5.463], [9.42, 3.087, 6.214], [0.948, 4.583, 7.168], [9.185, 1.55, 6.773], [3.348, 5.159, 8.351], [4.989, 6.184, 9.828], [7.209, 9.273, 7.799], [2.166, 7.961, 6.06], [6.272, 6.242, 13.884], [10.352, 8.619, 9.286], [4.035, 3.408, 13.327], [1.078, 0.036, 7.535], [4.611, 9.432, 7.643], [5.838, 8.989, 8.597], [5.655, 7.423, 8.986], [0.232, 4.063, 19.87], [0.108, 4.729, 16.435], [1.939, 4.549, 23.515], [9.898, 6.758, 17.354], [8.838, 9.83, 17.784], [4.378, 1.04, 23.565], [9.084, 9.436, 19.799], [8.211, 4.672, 19.463], [1.974, 2.802, 21.558], [0.734, 1.068, 19.966], [1.938, 1.049, 23.511], [7.191, 8.044, 23.516], [3.137, 1.387, 18.62], [5.816, 4.543, 22.042], [0.568, 4.546, 22.039], [8.484, 6.292, 23.139], [0.453, 8.676, 19.756], [8.985, 2.985, 19.757], [8.882, 8.056, 15.186], [6.936, 6.147, 19.395], [10.185, 2.639, 15.455], [4.381, 4.542, 23.566], [5.816, 1.041, 22.043], [9.629, 1.045, 23.567], [3.66, 9.086, 19.003], [1.976, 9.794, 21.557], [0.797, 7.893, 14.245], [9.632, 4.544, 23.565], [3.542, 10.263, 15.906], [8.198, 7.789, 19.255], [9.947, 2.797, 21.749], [6.654, 1.531, 11.773], [8.773, 2.16, 17.922], [8.482, 9.792, 23.141], [9.952, 9.797, 21.752], [4.699, 2.792, 21.752], [7.081, 0.86, 18.373], [3.926, 6.692, 16.178], [7.226, 6.295, 21.556], [9.95, 6.294, 21.746], [6.438, 8.194, 15.996], [9.904, 0.842, 16.626], [5.761, 9.736, 18.057], [9.119, 3.934, 14.118], [8.481, 2.794, 23.142], [4.701, 9.791, 21.749], [7.227, 9.788, 21.558], [7.19, 4.546, 23.512], [1.94, 8.043, 23.509], [4.823, 2.917, 19.29], [1.977, 6.291, 21.553], [8.282, 7.831, 17.005], [7.704, 4.007, 15.474], [4.701, 6.292, 21.749], [0.565, 1.048, 22.042], [5.753, 1.223, 19.936], [5.632, 7.974, 19.768], [5.691, 4.588, 19.944], [1.935, 9.961, 19.275], [1.698, 2.871, 19.3], [9.632, 8.042, 23.562], [8.408, 0.852, 19.946], [0.568, 8.043, 22.037], [5.819, 8.041, 22.042], [3.232, 6.291, 23.138], [3.231, 2.794, 23.14], [4.381, 8.041, 23.566], [5.716, 6.083, 15.702], [3.232, 9.79, 23.14], [7.224, 2.792, 21.559], [7.188, 1.043, 23.512], [5.675, 9.97, 15.795], [0.286, 3.407, 16.44], [6.031, 2.551, 17.759], [0.412, 6.001, 16.929], [2.628, 1.133, 16.77], [3.204, 4.01, 19.143], [3.471, 3.331, 12.05], [2.642, 6.327, 15.92], [4.73, 9.437, 14.156], [6.582, 2.69, 15.945], [0.855, 2.644, 17.436], [7.303, 0.775, 16.241], [2.746, 8.878, 11.647], [5.27, 1.723, 15.032], [1.706, 6.441, 16.929], [3.565, 10.065, 14.468], [1.156, 10.556, 17.424], [2.088, 3.257, 12.004], [6.94, 6.198, 17.397], [5.01, 8.913, 18.968], [10.172, 10.252, 15.068]]}, "run_times": ["melt and quench of 2 cells with the learned potential PET-MAD, 64 runs (164 atoms): 2,203 to 5,410 s each on 4 vCPUs (AMD EPYC, Intel Xeon).", "r²SCAN relaxation, 128 runs (164 atoms): 99 to 746 s each on 16 vCPUs (AMD EPYC, Intel Xeon).", "HSE06 single point, 4 runs (164 atoms): 382 to 985 s each on 16 vCPUs (AMD EPYC, Intel Xeon)."]}